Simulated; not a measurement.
{"formula": "Eu2BiVO6", "space_group": "Cmc2_1", "property": "refractive index and optical absorption", "method": {"name": "r²SCAN by independent particles, moved to HSE06's gap, without excitons, local fields, phonons or spin–orbit coupling", "program": "dft", "known_error": "We have no test on magnets, and in our tests on 54 other crystals with direct gaps over 1.2 eV, it missed the refractive index measured below the gap by 3% on average."}, "notes": ["HSE06 can hold up moments and open a false gap in a compound that is really a metal, as many with one d electron or a mixed valence are.", "The onsets share the error of HSE06's gap. In our tests on three rock-salt chalcogenides of divalent europium, HSE06's gap was 1 to 1.5 eV narrower than the measured one, and we have no test on its other compounds.", "Coordinates of k are in the reciprocal axes of the conventional cell.", "The remaining notes are on the crystal's structure and ground state.", "r²SCAN can make the volume of a compound of divalent Eu 5% too small.", "r²SCAN puts europium's filled 4f states too high, so the real gap may be much wider than r²SCAN's.", "r²SCAN can choose the wrong magnetic order, or give one to a crystal that really has none."], "caution": "Some of these results are doubtful; see the notes after them.", "values": {"refractive_index_at_long_wavelengths": 2.91, "electronic_permittivity": 8.46, "refractive_index_at_589_nm": 1.8, "refractive_index_at_589_nm_by_polarisation": {"along a": 1.75, "along b": 1.8, "along c": 1.86}, "birefringence_at_long_wavelengths": 0.52, "birefringence_at_589_nm": 0.109, "abbe_number": null, "onset_of_direct_absorption_at_1_per_μm_eV": 1.07, "onset_above_band_gap_eV": 0.07, "onset_of_direct_absorption_at_10_per_μm_eV": 1.09, "direct_absorption_at_589_nm_per_μm": 5.0, "efficiency_of_an_ideal_solar_cell_0.5_μm_thick_by_direct_absorption_percent": 29.0}, "structure": {"cell": {"a": 9.21, "b": 12.011, "c": 5.661}, "sites": [["Eu", "8b", 0.1929, 0.1088, 0], ["Bi", "4a", 0, 0.4112, 0.0212], ["V", "4a", 0, 0.1859, 0.4511], ["O", "4a", 0, 0.0508, 0.3306], ["O", "4a", 0, 0.1904, 0.7586], ["O", "8b", 0.1471, 0.4942, 0.7592], ["O", "8b", 0.1528, 0.2488, 0.3272]], "relaxed_in": "r²SCAN", "starting_structure": "a guess, made by putting other elements into another crystal's structure, and relaxing or resizing it with learned potentials"}, "ground_state": {"method": "r²SCAN", "program": "dft", "energy_above_hull_meV_per_atom": 52, "magnetic_order": "ferromagnetic"}, "notes_on_the_results": {"notes": ["Every transition is moved up by 0.86 eV, which makes the least direct gap 1.07 eV, as in HSE06. The band gap in HSE06 is 1.00 eV, and without phonons nothing is absorbed between the two.", "The transition across r²SCAN's least direct gap, at the zone-boundary point k = (0, 1, 0), is weak: its Kane energy 2|p|²/m is 0.02 eV, as a mean over polarisations (0.00 along a, 0.05 along b and 0.00 along c). No transition at that point up to 3.0 eV higher has a mean Kane energy of 1 eV. But absorption is strong just above that gap, so the transition across the least direct gap doesn't describe the edge.", "Up to 8 eV, the mean ε₂, smoothed by 0.1 eV, has peaks of 16 at 1.3 eV, 2.2 at 2.7 eV and 0.81 at 4.4 eV.", "Light of 589 nm lies above the direct gap, so the index there is the real part of a complex one, which we haven't tested and which can change fast with the wavelength. The mean index rises by 0.7688 from 656 to 486 nm, for an Abbe number of 1.0, which doesn't count, since the crystal absorbs at or near those wavelengths.", "Sunlight (AM1.5G) offers 48.4 mA/cm² above the band gap of 1.00 eV, of which a film 500 nm thick on a mirror, with no reflection at its front, absorbs 44.6 by direct transitions. With only the radiative loss of a perfect absorber with that gap, a film's efficiency would be 29.0%. That is as uncertain as the absorption near the edge.", "The shift exceeds the gap that it corrects, so the strength of the absorption near the edge is uncertain. Where that absorption is strong, the index is uncertain too, even at long wavelengths. In a magnet one shift for all transitions is crude, and those within an ion's own shell, which colour many such crystals, are missing. If p, d or f levels of Bi form a band edge, spin–orbit coupling mixes them, which can brighten a weak or forbidden transition, though not one that parity forbids. r²SCAN misplaces the f levels of Eu, so the transitions from or to them are unreliable."]}, "run_times": {"this_property": ["HSE06 single point with band energies (20 atoms, 36 k-points, bands at 4 k-points, spin-polarised): 1.9 min on 16 vCPUs (Intel Xeon).", "PBEsol+U single point (20 atoms, 8 k-points, spin-polarised): 27 s on 4 vCPUs (Intel Xeon).", "HSE06 single point (20 atoms, 36 k-points, spin-polarised): 1.9 min on 16 vCPUs (Intel Xeon).", "r²SCAN single point with independent-particle optics (20 atoms, 120 k-points, 60-point k-mesh for the optics, 235 bands, k·p interpolation between the k-points, spin-polarised): 2.0 min on 16 vCPUs (Intel Xeon).", "r²SCAN single point with independent-particle optics (20 atoms, 120 k-points, 1 k-point for the optics, 82 empty bands, spin-polarised): 2.6 min on 16 vCPUs (Intel Xeon).", "Together these used 2.2 vCPU-hours."]}}